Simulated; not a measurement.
{"series": "Core levels after adsorption of compounds of Ga on hydroxylated monoclinic HfO₂(-111), with 2.3 terminal OH and 2.3 bridging OH per nm²", "what_changes": "the ligands", "about": "These values are gathered from the members' own records, and the series may have further members that aren't given here. A pair of members is compared in the methods that have both. The methods disagree on it if two put it in opposite orders, each by more than any stated margin, and it's otherwise too close to tell if one is within that margin. Signs are counted likewise. A percentage is null where the mean size is within the margin. Agreement between methods doesn't show that they're right.", "quantities": [{"quantity": "Ga 2p3/2 binding energy from the clean face's vacuum level, in eV", "methods_and_checks": ["Plane-wave PAW DFT in VASP 6.6.1, as the difference of total energies with and without a core hole, corrected on a surface for the hole's periodic images. Each functional takes the same structure, which r²SCAN+rVV10 in our DFT code relaxed, mostly from a learned potential's proposal. Each element's binding energies are tied to one measured line, so the functionals' agreement on their size shows little, and it's their changes between members that test them. The runs have a frozen core, and on our test molecules r²SCAN's 2p shifts of Al, Si, P and S were on average 6 to 7% larger than all-electron PySCF's, by up to 0.6 eV, and some metals' were off by as large a share or more. A small shift whose initial- and final-state parts nearly cancel can be off by a larger one. A member with unlike atoms of an element gives the sort that its note names. Unless the quantity names an element, that atom can be of another element from one member to the next, as the one that binds comes first. Outside metals each face has its own zero, its vacuum level, so a change of binding energy between faces includes that of their potentials, and spectra wouldn't show it as it stands. Members can differ in their site and coverage, and their own records have the known errors."], "members": [{"member": "GaCl3", "note": "2p3/2 of Ga in GaCl3, bonded to 3 Cl, and to O of the surface; its sort is unchecked against measurements", "r²SCAN": 1123.6, "HSE06": 1123.7, "PBEsol": 1123.33}, {"member": "GaMe3", "note": "2p3/2 of Ga in GaMe3, bonded to 3 C, and to O of the surface; its sort is unchecked against measurements", "r²SCAN": 1121.27, "HSE06": 1121.28, "PBEsol": 1121.14}, {"member": "GaEt3", "note": "2p3/2 of Ga in GaEt3, bonded to 3 C, and to O of the surface; its sort is unchecked against measurements", "r²SCAN": 1120.97, "HSE06": 1120.97, "PBEsol": 1120.84}], "agreement": {"margin": 0.1, "all methods": {"on_each_member's_sign": {"agree": 3, "disagree": 0}, "on_each_pair's_order": {"agree": 3, "disagree": 0}}, "HSE06 against r²SCAN": {"on_each_member's_sign": {"agree": 3, "disagree": 0}, "on_each_pair's_order": {"agree": 3, "disagree": 0}, "mean_difference": 0.0367, "mean_absolute_difference_as_percent_of_the_mean_size": 0.0, "mean_absolute_difference_in_changes_between_members_as_percent_of_their_mean_size": 3.8}, "PBEsol against r²SCAN": {"on_each_member's_sign": {"agree": 3, "disagree": 0}, "on_each_pair's_order": {"agree": 3, "disagree": 0}, "mean_difference": -0.177, "mean_absolute_difference_as_percent_of_the_mean_size": 0.0, "mean_absolute_difference_in_changes_between_members_as_percent_of_their_mean_size": 5.3}}}, {"quantity": "shift from the substrate's own line, of a surface atom that the species has changed, in eV", "methods_and_checks": ["Plane-wave PAW DFT in VASP 6.6.1, as the difference of total energies with and without a core hole, corrected on a surface for the hole's periodic images. Each functional takes the same structure, which r²SCAN+rVV10 in our DFT code relaxed, mostly from a learned potential's proposal. Each element's binding energies are tied to one measured line, so the functionals' agreement on their size shows little, and it's their changes between members that test them. The runs have a frozen core, and on our test molecules r²SCAN's 2p shifts of Al, Si, P and S were on average 6 to 7% larger than all-electron PySCF's, by up to 0.6 eV, and some metals' were off by as large a share or more. A small shift whose initial- and final-state parts nearly cancel can be off by a larger one. A member with unlike atoms of an element gives the sort that its note names. Unless the quantity names an element, that atom can be of another element from one member to the next, as the one that binds comes first. Outside metals each face has its own zero, its vacuum level, so a change of binding energy between faces includes that of their potentials, and spectra wouldn't show it as it stands. Members can differ in their site and coverage, and their own records have the known errors."], "members": [{"member": "GaCl3", "note": "4f7/2 of surface Hf bonded to 6 O, and to Cl of the species; its sort is unchecked against measurements", "r²SCAN": 0.09, "HSE06": 0.11, "PBEsol": 0.07}, {"member": "GaMe3", "note": "1s of surface O bonded to H and Hf, and to Ga of the species; its sort is unchecked against measurements", "r²SCAN": 1.48, "HSE06": 1.45, "PBEsol": 1.34}, {"member": "GaEt3", "note": "4f7/2 of surface Hf bonded to 6 O, and to C of the species; its sort is unchecked against measurements", "r²SCAN": 0.14, "HSE06": 0.17, "PBEsol": 0.12}], "agreement": {"margin": 0.1, "all methods": {"on_each_member's_sign": {"agree": 2, "disagree": 0, "too_close_to_tell": 1}, "on_each_pair's_order": {"agree": 2, "disagree": 0, "too_close_to_tell": 1}}, "HSE06 against r²SCAN": {"on_each_member's_sign": {"agree": 2, "disagree": 0, "too_close_to_tell": 1}, "on_each_pair's_order": {"agree": 2, "disagree": 0, "too_close_to_tell": 1}, "mean_difference": 0.00667, "mean_absolute_difference_as_percent_of_the_mean_size": 4.7, "mean_absolute_difference_in_changes_between_members_as_percent_of_their_mean_size": 4.3}, "PBEsol against r²SCAN": {"on_each_member's_sign": {"agree": 2, "disagree": 0, "too_close_to_tell": 1}, "on_each_pair's_order": {"agree": 2, "disagree": 0, "too_close_to_tell": 1}, "mean_difference": -0.06, "mean_absolute_difference_as_percent_of_the_mean_size": 10.5, "mean_absolute_difference_in_changes_between_members_as_percent_of_their_mean_size": 8.6}}}, {"quantity": "shift of the named atom's line from the free molecule's, in eV", "methods_and_checks": ["Plane-wave PAW DFT in VASP 6.6.1, as the difference of total energies with and without a core hole, corrected on a surface for the hole's periodic images. Each functional takes the same structure, which r²SCAN+rVV10 in our DFT code relaxed, mostly from a learned potential's proposal. Each element's binding energies are tied to one measured line, so the functionals' agreement on their size shows little, and it's their changes between members that test them. The runs have a frozen core, and on our test molecules r²SCAN's 2p shifts of Al, Si, P and S were on average 6 to 7% larger than all-electron PySCF's, by up to 0.6 eV, and some metals' were off by as large a share or more. A small shift whose initial- and final-state parts nearly cancel can be off by a larger one. A member with unlike atoms of an element gives the sort that its note names. Unless the quantity names an element, that atom can be of another element from one member to the next, as the one that binds comes first. Outside metals each face has its own zero, its vacuum level, so a change of binding energy between faces includes that of their potentials, and spectra wouldn't show it as it stands. Members can differ in their site and coverage, and their own records have the known errors."], "members": [{"member": "GaMe3", "note": "2p3/2 of Ga in GaMe3, bonded to 3 C, and to O of the surface; counted from free GaMe3's Ga bonded to 3 C; its sort is unchecked against measurements", "r²SCAN": -1.88, "HSE06": -1.88, "PBEsol": -1.93}, {"member": "GaEt3", "note": "2p3/2 of Ga in GaEt3, bonded to 3 C, and to O of the surface; counted from free GaEt3's Ga bonded to 3 C; its sort is unchecked against measurements", "r²SCAN": -1.79, "HSE06": -1.79, "PBEsol": -1.82}], "agreement": {"margin": 0.1, "all methods": {"on_each_member's_sign": {"agree": 2, "disagree": 0}, "on_each_pair's_order": {"agree": 0, "disagree": 0, "too_close_to_tell": 1}}, "HSE06 against r²SCAN": {"on_each_member's_sign": {"agree": 2, "disagree": 0}, "on_each_pair's_order": {"agree": 0, "disagree": 0, "too_close_to_tell": 1}, "mean_difference": 0.0, "mean_absolute_difference_as_percent_of_the_mean_size": 0.0, "mean_absolute_difference_in_changes_between_members_as_percent_of_their_mean_size": null}, "PBEsol against r²SCAN": {"on_each_member's_sign": {"agree": 2, "disagree": 0}, "on_each_pair's_order": {"agree": 0, "disagree": 0, "too_close_to_tell": 1}, "mean_difference": -0.04, "mean_absolute_difference_as_percent_of_the_mean_size": 2.2, "mean_absolute_difference_in_changes_between_members_as_percent_of_their_mean_size": null}}}, {"quantity": "C 1s binding energy from the clean face's vacuum level, in eV", "methods_and_checks": ["Plane-wave PAW DFT in VASP 6.6.1, as the difference of total energies with and without a core hole, corrected on a surface for the hole's periodic images. Each functional takes the same structure, which r²SCAN+rVV10 in our DFT code relaxed, mostly from a learned potential's proposal. Each element's binding energies are tied to one measured line, so the functionals' agreement on their size shows little, and it's their changes between members that test them. The runs have a frozen core, and on our test molecules r²SCAN's 2p shifts of Al, Si, P and S were on average 6 to 7% larger than all-electron PySCF's, by up to 0.6 eV, and some metals' were off by as large a share or more. A small shift whose initial- and final-state parts nearly cancel can be off by a larger one. A member with unlike atoms of an element gives the sort that its note names. Unless the quantity names an element, that atom can be of another element from one member to the next, as the one that binds comes first. Outside metals each face has its own zero, its vacuum level, so a change of binding energy between faces includes that of their potentials, and spectra wouldn't show it as it stands. Members can differ in their site and coverage, and their own records have the known errors."], "members": [{"member": "GaMe3", "note": "1s of C in GaMe3, bonded to 3 H and Ga; the mean of 1 at 288.33 and 2 at 288.34 in r²SCAN; its sort is unchecked against measurements", "r²SCAN": 288.34, "HSE06": 288.36, "PBEsol": 288.39}, {"member": "GaEt3", "note": "1s of C in GaEt3, bonded to 2 H, C and Ga, and to Hf of the surface; its sort is unchecked against measurements", "r²SCAN": 288.29, "HSE06": 288.32, "PBEsol": 288.37}], "agreement": {"margin": 0.1, "all methods": {"on_each_member's_sign": {"agree": 2, "disagree": 0}, "on_each_pair's_order": {"agree": 0, "disagree": 0, "too_close_to_tell": 1}}, "HSE06 against r²SCAN": {"on_each_member's_sign": {"agree": 2, "disagree": 0}, "on_each_pair's_order": {"agree": 0, "disagree": 0, "too_close_to_tell": 1}, "mean_difference": 0.025, "mean_absolute_difference_as_percent_of_the_mean_size": 0.0, "mean_absolute_difference_in_changes_between_members_as_percent_of_their_mean_size": null}, "PBEsol against r²SCAN": {"on_each_member's_sign": {"agree": 2, "disagree": 0}, "on_each_pair's_order": {"agree": 0, "disagree": 0, "too_close_to_tell": 1}, "mean_difference": 0.065, "mean_absolute_difference_as_percent_of_the_mean_size": 0.0, "mean_absolute_difference_in_changes_between_members_as_percent_of_their_mean_size": null}}}]}